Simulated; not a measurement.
{"formula": "Fe2TiCl8", "space_group": "C2/m", "property": "refractive index and optical absorption", "method": {"name": "r²SCAN+U+rVV10 by independent particles, moved to HSE06's gap, without excitons, local fields, phonons or spin–orbit coupling", "program": "dft", "known_error": "We have no test on magnets, and in our tests on 54 other crystals with direct gaps over 1.2 eV, it missed the refractive index measured below the gap by 3% on average."}, "notes": ["In a magnet one shift for all transitions is crude, and those within an ion's own shell, which colour many such crystals, are missing. Local fields would lower the index and the absorption most for light polarised perpendicular to its chains.", "The onsets share the error of HSE06's gap. In our tests on 44 magnetic insulators of 3d metals, HSE06 missed the measured gap, mostly an edge of absorption, by 0.7 eV on average, and was usually too wide.", "The remaining notes are on the crystal's structure and ground state.", "In our tests on five chlorides and bromides, the gap in r²SCAN with a U was up to 1.5 eV too narrow.", "r²SCAN+U+rVV10 can choose the wrong magnetic order, or give one to a crystal that really has none."], "caution": "Some of these results are doubtful; see the notes after them.", "values": {"refractive_index_at_long_wavelengths": 2.05, "electronic_permittivity": 4.22, "refractive_index_at_589_nm": 1.43, "refractive_index_at_589_nm_by_polarisation": {"at 45° from c": 0.17, "along b": 2.01, "at 44° from a": 2.1}, "birefringence_at_long_wavelengths": 0.235, "birefringence_at_589_nm": 1.924, "abbe_number": null, "onset_of_direct_absorption_at_1_per_μm_eV": 1.79, "onset_above_band_gap_eV": 0.06, "onset_of_direct_absorption_at_10_per_μm_eV": 1.83, "direct_absorption_at_589_nm_per_μm": 8.5, "efficiency_of_an_ideal_solar_cell_0.5_μm_thick_by_direct_absorption_percent": 20.2}, "structure": {"cell": {"a": 13.237, "b": 6.988, "c": 5.959, "beta": 89.22}, "sites": [["Fe", "4i", 0.1682, 0, 0.5864], ["Ti", "2a", 0, 0, 0], ["Cl", "4i", 0.156, 0, 0.1948], ["Cl", "4i", 0.3258, 0, 0.689], ["Cl", "8j", 0.0653, 0.2393, 0.7612]], "relaxed_in": "r²SCAN+U+rVV10 (U = 2.5 eV on Fe and 1.4 eV on Ti)", "starting_structure": "a calculated one from the Alexandria database"}, "ground_state": {"method": "r²SCAN+U+rVV10", "program": "dft", "energy_above_hull_meV_per_atom": 131, "magnetic_order": "antiferromagnetic"}, "notes_on_the_results": {"notes": ["Every transition is moved up by 0.49 eV, which makes the least direct gap 1.79 eV, as in HSE06. The band gap in HSE06 is 1.74 eV, and without phonons nothing is absorbed between the two.", "The transition across r²SCAN+U+rVV10's least direct gap is weak: its Kane energy 2|p|²/m is 0.09 eV, as a mean over polarisations. Several states lie at each end, and the Kane energy is summed over those at one end. No transition at that point up to 3.0 eV higher has a mean Kane energy of 1 eV. But absorption is strong just above that gap, so the transition across the least direct gap doesn't describe the edge.", "Some polarisation reaches 1 per μm at 1.79 eV, and at 1.96 eV all of them do, a spread of 0.17 eV. The first polarisation lies at 20° from c and the last along b, 90° apart.", "Up to 9 eV, the mean ε₂, smoothed by 0.1 eV, has 5 peaks, of which the lowest in energy and the most prominent are 2.3 at 1.9 eV, 3.5 at 4.3 eV, 2.4 at 5.1 eV and 2.5 at 7.1 eV.", "Light of 589 nm lies above the direct gap, so the index there is the real part of a complex one, which we haven't tested and which can change fast with the wavelength. The mean index rises by 0.1442 from 656 to 486 nm, for an Abbe number of 2.9, which doesn't count, since the crystal absorbs at or near those wavelengths.", "The mean indices, the absorption, its onsets and the efficiency are from n and k averaged over the three principal polarisations, whose permittivities are the eigenvalues of the complex tensor. The electronic permittivity is the mean of those eigenvalues in the static limit, and so needn't be the mean index squared. At 589 nm the three polarisations have indices of 0.17, 2.01 and 2.10, and coefficients 4πk/λ of 25, 0.58 and 0.36 per μm. The onsets that are given for single polarisations are for linear ones, which needn't be these. Where the polarisations differ much, a real film or powder can be far from their mean, depending on its grains' size and orientation. For the first polarisation, ε₁ is negative, and a flat face would reflect 75% of the light, so the coefficient says how fast light dies away inside the crystal, and not how much of a beam is absorbed. Strong transitions at lower photon energies push at least one polarisation's ε₁ near or below zero there. Local fields and those transitions' lifetimes would move and weaken that resonance, so the values at this wavelength are only rough.", "Sunlight (AM1.5G) offers 21.4 mA/cm² above the band gap of 1.74 eV, of which a film 500 nm thick on a mirror, with no reflection at its front, absorbs 15.4 by direct transitions. With only the radiative loss of a perfect absorber with that gap, a film's efficiency would be 20.2%.", "The remaining notes are on the crystal's structure and ground state.", "The crystal's relaxation moved far from the starting structure."]}, "run_times": {"this_property": ["HSE06 single point with band energies (22 atoms, 18 k-points, bands at 9 k-points, spin-polarised): 1.9 min on 16 vCPUs (Intel Xeon).", "HSE06 single point with band energies (22 atoms, 18 k-points, bands at 9 k-points, spin-polarised): 64 s on 32 vCPUs (Intel Xeon).", "PBEsol+U single point, 2 runs (22 atoms, 9 k-points, spin-polarised): 16 to 17 s each on 4 vCPUs (Intel Xeon).", "PBEsol+U search for the lowest filling of the orbitals (22 atoms, 9 k-points, spin-polarised, light settings): 1.7 min on 4 vCPUs (Intel Xeon).", "r²SCAN+U+rVV10 single point with independent-particle optics (22 atoms, 80 k-points, 40-point k-mesh for the optics, 230 bands, k·p interpolation between the k-points, spin-polarised): 2.9 min on 16 vCPUs (Intel Xeon).", "r²SCAN+U+rVV10 single point with independent-particle optics (22 atoms, 80 k-points, 1 k-point for the optics, 63 empty bands, spin-polarised): 80 s on 16 vCPUs (Intel Xeon).", "Together these used 2.3 vCPU-hours."]}}